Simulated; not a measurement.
{"formula": "Na3AgO2", "space_group": "Ibam", "property": "spin–orbit splittings at the band edges", "method": {"name": "r²SCAN with spin–orbit coupling", "program": "dft", "known_error": "In our tests on 11 semiconductors with no atom heavier than tellurium, r²SCAN's split-off energies were typically 5% under the measured ones (in Carrier and Wei, arXiv:cond-mat/0403409), while its gaps are usually too narrow, and its spin splittings have had only one test against measurement (Sakano et al., arXiv:1205.3005)."}, "notes": ["The bands, and so the gap, were made self-consistent with spin–orbit coupling, with no atom moved.", "The crystal has an inversion, which with time reversal keeps every level twofold, so no band's spins are split.", "Coordinates of k are in the reciprocal axes of the conventional cell.", "The remaining notes are on the crystal's structure and ground state.", "r²SCAN puts Cu's and Ag's filled d levels too high, so such a compound's gap is typically 0.8 to 1.5 eV too narrow, and can close."], "caution": "The crystal's structure or ground state is in some doubt; see the notes after the results.", "values": {"r²SCAN_gap_without_the_coupling_eV": 1.53, "r²SCAN_gap_with_the_coupling_eV": 1.52, "valence_top_at": "zone-boundary point k = (0, 1, 0)", "conduction_bottom_at": "Γ", "valence_spin_splitting_meV": 0, "valence_spin_splitting_coefficient_α_eV_Å": 0, "conduction_spin_splitting_meV": 0, "conduction_spin_splitting_coefficient_α_eV_Å": 0}, "structure": {"cell": {"a": 5.432, "b": 10.843, "c": 5.882}, "sites": [["Na", "4a", 0, 0, 0.25], ["Na", "8g", 0, 0.2604, 0.25], ["Ag", "4d", 0.5, 0, 0], ["O", "8j", 0.2258, 0.1353, 0]], "relaxed_in": "r²SCAN", "starting_structure": "a measured one from the Crystallography Open Database"}, "ground_state": {"method": "r²SCAN", "program": "dft", "energy_above_hull_meV_per_atom": 0, "magnetic_order": "none"}, "notes_on_the_results": {"notes": ["Without the coupling, neither edge is a threefold level that lies clear of the other bands, so no split-off energy is given.", "The remaining notes are on the crystal's structure and ground state.", "Learned potentials relaxed some other structures of this formula and put them higher, and DFT didn't calculate them, so one may still be lower."]}, "run_times": {"this_property": ["r²SCAN+SOC single point with band energies (12 atoms, 72 k-points, with a search for the band edges over many further k-points): 8 s on 16 vCPUs (AMD EPYC)."]}}